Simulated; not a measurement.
{"formula": "Ti3Se4", "space_group": "P6_3/m", "property": "orbital make-up of the electronic states", "method": {"name": "r²SCAN, with Löwdin's projections of the states", "program": "our DFT code", "known_error": "In our tests on 61 crystals, our DFT code and VASP agreed within 0.05 eV on a centre and 1 point on a share nine times in ten, but another choice of orbitals often changes a share by 10 to 60% of itself, and typically moves a centre by 0.1 eV, or by 0.3 for an early metal's d and 0.7 for a metal's p."}, "notes": ["Our DFT code projects the states on free atoms' orbitals, made orthogonal by Löwdin's method, and our own script averages over energy, so counts and shares are approximate.", "A shell's centre is the mean energy of the middle 80% of its filled states, over all its element's atoms, and its marks are the means around their 10% and 90% points. Its count includes its share of the bonds, so a formally empty shell has one too.", "Energies are from the Fermi level, and states are counted down to −17 eV. A shell may have gaps between its marks, so its centre is a mean and needn't be a level. Weight in a distant band can pull a mark far out, and the centre too.", "Densities of states are of both spins, and are converged to about 5%, except beside narrow peaks and in dips. Those at the Fermi level are averaged over about 0.1 eV, so beside a steep edge they take in its tail.", "The rest of the states lies in shells that aren't named, such as most elements' outer s, or in no orbital, as between the atoms. Most metals' empty p shells aren't projected on, so their neighbours' counts and shares take in part of that weight.", "These states are calculated without spin–orbit coupling, which would split Se 4p.", "The remaining notes are on the crystal's structure and ground state.", "Without a U, r²SCAN can turn an insulating sulfide or selenide with moments into a metal, as r²SCAN did GaV₄S₈ in our tests, though most such metals had no gap in HSE06 either."], "caution": "The crystal's structure or ground state is in some doubt; see the notes after the results.", "structure": {"cell": {"a": 9.889, "c": 3.606}, "sites": [["Ti", "6h", 0.4881, 0.1278, 0.25], ["Se", "2c", "1/3", "2/3", 0.25], ["Se", "6h", 0.3506, 0.3018, 0.25]], "relaxed_in": "r²SCAN", "starting_structure": "a calculated one from the Materials Project"}, "values": {"filled_shells": {"Ti 3d": {"electrons_per_atom": 2.9, "centre_eV": -2.38, "lower_mark_eV": -6.8, "upper_mark_eV": -0.2}, "Se 4p": {"electrons_per_atom": 4.6, "centre_eV": -3.97, "lower_mark_eV": -5.9, "upper_mark_eV": -2.4}}, "states_at_the_fermi_level_per_eV_per_atom": 0.38, "mean_states_per_eV_per_atom_in_ranges_from_the_fermi_level": {"−1.5 to 0 eV": 0.38, "−0.3 to 0 eV": 0.65, "0 to 0.3 eV": 0.36, "0 to 1.5 eV": 0.87}, "shares_at_the_fermi_level_percent": {"Ti 3d": 89, "Se 4p": 8, "the rest": 4}, "states_at_the_fermi_level_per_eV_per_atom_of_its_element": {"Ti 3d": 0.79, "Se 4p": 0.052}}, "ground_state": {"method": "r²SCAN", "program": "our DFT code", "energy_above_hull_meV_per_atom": 0, "magnetic_order": "ferrimagnetic", "kind_of_order_is_decided_in_this_method": false}, "notes_on_the_results": {"notes": ["Within 1.5 eV of the Fermi level the density of states, per eV and atom and averaged over about 0.1 eV, is highest (1.44) at +1.15 eV. Within 1.5 eV of the Fermi level it is lowest (0.014) at −1.30 eV.", "The remaining notes are on the crystal's structure and ground state.", "Only some starts reach its moments, and DFT often gives such a metal moments that the real one lacks, so this one's may not be real.", "In its magnetic order, a distortion strains the crystal by up to 0.3% and shifts atoms by up to 0.02 Å, which is averaged out in the structure that is given."]}, "run_times": {"this_property": ["Our DFT code, r²SCAN single point with density of states (14 atoms, 160 k-points, 1,152-point k-mesh for the density of states, spin-polarised): 3.9 min on 16 vCPUs (AMD EPYC)."]}}